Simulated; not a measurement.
{"conductor": "Al3Sc (L12)", "boundary": "Σ5 (310)[001] symmetric tilt boundary", "disorientation_deg": 36.9, "guest": "Ni in place of Al", "series": ["The resistance that guests add to the Σ5 (310)[001] symmetric tilt boundary of Al3Sc (L12)", "The resistance that Ni adds to conductors' grain boundaries"], "method": "Landauer transmission at zero bias between two semi-infinite perfect crystals, from plane-wave PAW DFT in our DFT code, in r²SCAN, PBEsol and LAK (the meta-GGA of Lebeda, Aschebrock and Kümmel), all on one structure. The junction's potential comes from a slab of 156 atoms, with about 15 Å or more of each crystal, k-points that span 38 Å or more, a Gaussian smearing of 0.1 eV and no search for lower electronic states. Each crystal's potential comes from a bulk run of its own. The plane waves fade out smoothly around 480 eV in r²SCAN, 360 eV in PBEsol and 570 eV in LAK. The conductance per area, G, is averaged over the electrons' energies at 300 K, with the atoms at rest, and is summed over 618 inequivalent k-points in r²SCAN, which the program refined. With G₁ and G₂ the perfect crystals' ballistic conductances, the specific resistance is 1/G − (1/G₁ + 1/G₂)/2, a formula that takes the arriving electrons' directions to be randomised. 1 fΩ m² is 10⁻¹⁵ Ω m². Those sizes and methods are of the cell with 1.89 guests per nm². The clean boundary has the same cutoffs, in its own repeat.", "structure_found_by": "The clean boundary is flat, ordered and at 0 K. 14,203 trials on interatomic potentials, ranked by the learned potential PET-MAD, proposed its forms, at the crystal's own composition. r²SCAN relaxed the best in a periodic bicrystal, whose boundaries are about 15 Å apart, and this is the lowest that ended soundly, or the simplest that ties with it. It was then set between two perfect crystals at r²SCAN's lattice, which were held at the offset of that bicrystal's grains, and r²SCAN relaxed the 21 Å between them again, in a slab with about 7 Å or more of each. At 0.95 guests per nm², a learned potential proposed the guest's sites, r²SCAN relaxed 7 of them, and the lowest sound one was taken. Each denser cell starts from that site in a smaller repeat, with no new search, so it needn't be the lowest form at its coverage, and whether it would form wasn't calculated. Every cell was relaxed as a bicrystal with guests at one of its two boundaries, whose grains could part and slide, and then between perfect crystals as the clean one was. The guests are an ordered array, and not a random one. The dilute guest had no moment over 0.1 μB, so no cell has spin.", "tests": "On 15 ordered grain boundaries in 11 conductors, 25 Å of each crystal in the slab changed the resistance by at most 0.5%. Relaxing a region about 10 Å thicker around each of those boundaries changed its resistance by at most 2%. As a second code, SIESTA with TBtrans repeated 200 of our smaller ordered boundaries in PBEsol, on the same structures and by the same formula. Of those, 95 had a guest, and 183 were drawn at random. It gave no result on 2 more. Our DFT code's whole resistance differed from SIESTA's by a median 1.3%, and by at most 20%. In seven null tests, in which the guest was the host's own atom in a shaken supercell, the resistance came within 1.5% of the clean boundary's, and our margin for a real change is twice that. Without the refined run, what the guests add in the main method moved by a median 0.2% of the clean boundary's resistance, and by at most 3%, in 51 cells of 19 cases. A null test at copper's coherent twin was then 3.6% off, so without that run the margin is 7% at a boundary that reflects under a tenth.", "lab_check": "We found no usable measurement of what a known amount of an impurity adds to a boundary's resistance. On elemental metals' clean boundaries this method missed its lab check, as in earlier studies, since real polycrystals resisted up to several times as much.", "the_dilute_site": {"about": "In r²SCAN, PBEsol and RPBE, on r²SCAN's structures, scaled to each method's lattice, at a fixed length and at 0 K. A negative energy favours the boundary over the guest's lowest such site in the bulk. In 20 tests, twice the area moved such an energy by about 0.04 eV on average (3 to 6% of the mean size), and by 0.2 eV at most. The lab check above isn't of these energies.", "sort": "in place of Al", "distance_from_the_boundary's_plane_A": 1.1, "segregation_energy_eV": {"r²SCAN": -1.19, "PBEsol": -1.09, "RPBE": -0.98}}, "by_coverage": [{"guests_per_nm2": 0.95, "guests'_spacing_along_their_rows_and_between_those_A": [8.2, 12.9], "doubts": ["Some of these results are doubtful; see the notes after them."], "results": {"r²SCAN": {"specific_resistance_fOhm_m2": 1.85, "conductance_per_fOhm_m2": 0.2794, "perfect_crystal's_ballistic_conductance_per_fOhm_m2": 0.579, "percent_of_channels_reflected": 51.7, "program's_estimate_of_the_k_sum's_error_in_the_conductance_percent": 0.7}, "PBEsol": {"specific_resistance_fOhm_m2": 1.82, "conductance_per_fOhm_m2": 0.2823, "perfect_crystal's_ballistic_conductance_per_fOhm_m2": 0.582, "percent_of_channels_reflected": 51.5, "program's_estimate_of_the_k_sum's_error_in_the_conductance_percent": 0.7}, "LAK": {"specific_resistance_fOhm_m2": 1.87, "conductance_per_fOhm_m2": 0.2779, "perfect_crystal's_ballistic_conductance_per_fOhm_m2": 0.578, "percent_of_channels_reflected": 51.9, "program's_estimate_of_the_k_sum's_error_in_the_conductance_percent": 0.7}}, "clean_boundary's_specific_resistance_fOhm_m2": {"r²SCAN": 1.79, "PBEsol": 1.76, "LAK": 1.81}, "added_resistance_fOhm_m2": {"r²SCAN": 0.06, "PBEsol": 0.06, "LAK": 0.06}, "added_as_percent_of_the_clean": {"r²SCAN": 3, "PBEsol": 4, "LAK": 3}, "agreement": "All 3 methods with a value have it raise the resistance, by 3% to 4%.", "in_r²SCAN": {"guest's_neighbours_within_1.25_times_its_shortest_bonds_A": {"Al": [2.42, 2.54, 2.54, 2.6, 2.64, 2.64, 2.65, 2.7]}, "widening_over_the_clean_boundary_A": -0.07, "grains'_slide_from_the_start_A": 0.07, "largest_change_in_a_distance_under_3.5_A_from_the_start_A": 0.03, "guest's_Bader_charge_e": "left out, as the program doubted its basins"}, "notes_on_the_results": {"doubts": ["In r²SCAN and PBEsol and LAK this cell or the clean one lacks the second, refined self-consistent run, so their difference is less sure."]}}, {"guests_per_nm2": 1.89, "guests'_spacing_along_their_rows_and_between_those_A": [4.1, 12.9], "doubts": ["Some of these results are doubtful; see the notes after them."], "results": {"r²SCAN": {"specific_resistance_fOhm_m2": 1.95, "conductance_per_fOhm_m2": 0.2715, "perfect_crystal's_ballistic_conductance_per_fOhm_m2": 0.578, "percent_of_channels_reflected": 53.0, "program's_estimate_of_the_k_sum's_error_in_the_conductance_percent": 0.8}, "PBEsol": {"specific_resistance_fOhm_m2": 1.92, "conductance_per_fOhm_m2": 0.2748, "perfect_crystal's_ballistic_conductance_per_fOhm_m2": 0.581, "percent_of_channels_reflected": 52.7, "program's_estimate_of_the_k_sum's_error_in_the_conductance_percent": 0.8}, "LAK": {"specific_resistance_fOhm_m2": 1.97, "conductance_per_fOhm_m2": 0.2697, "perfect_crystal's_ballistic_conductance_per_fOhm_m2": 0.577, "percent_of_channels_reflected": 53.3, "program's_estimate_of_the_k_sum's_error_in_the_conductance_percent": 0.7}}, "clean_boundary's_specific_resistance_fOhm_m2": {"r²SCAN": 1.79, "PBEsol": 1.76, "LAK": 1.81}, "added_resistance_fOhm_m2": {"r²SCAN": 0.16, "PBEsol": 0.16, "LAK": 0.17}, "added_as_percent_of_the_clean": {"r²SCAN": 9, "PBEsol": 9, "LAK": 9}, "agreement": "All 3 methods with a value have it raise the resistance, by 9%.", "in_r²SCAN": {"guest's_neighbours_within_1.25_times_its_shortest_bonds_A": {"Al": [2.41, 2.52, 2.53, 2.56, 2.62, 2.63, 2.63, 2.69]}, "widening_over_the_clean_boundary_A": -0.14, "grains'_slide_from_the_start_A": 0.16, "largest_change_in_a_distance_under_3.5_A_from_the_start_A": 0.14, "guest's_Bader_charge_e": "left out, as the program doubted its basins"}, "notes_on_the_results": {"doubts": ["In r²SCAN and PBEsol and LAK this cell or the clean one lacks the second, refined self-consistent run, so their difference is less sure."]}}], "the_boundary": {"about": "In r²SCAN, for the clean boundary in the periodic bicrystal. A bond joins unlike atoms within 3.61 Å. An atom is disturbed if its neighbours lie, as a root mean square, over a tenth of the shortest bond from their places in either grain.", "lattice_constants_A": [4.087, 4.087, 4.087], "energy_J_m2": 0.948, "excess_volume_A3_per_A2": 0.36, "repeat's_area_A2": 52.8, "the_boundary's_plane_is": "no mirror or glide plane", "disturbed_atoms_per_nm2": 36.0, "net_bonds_missing_per_nm2": 7.6, "shortest_distances_A": {"bicrystal": {"Al–Al": 2.54, "Al–Sc": 2.85, "Sc–Sc": 3.39}, "bulk": {"Al–Al": 2.89, "Al–Sc": 2.89, "Sc–Sc": 4.09}}}, "structure_at_1.89_guests_per_nm2": {"guest's_place_among_the_atoms_between_counted_from_0": 33, "repeat_in_the_plane_A": [[4.0866, 0.0, 0.0], [0.0, 12.923, 0.0]], "lower_crystal": {"fills_the_heights_below_A": 4.193, "vectors_A": [[4.0866, 0.0, 0.0], [0.0, 12.923, 0.0], [0.0, -3.8769, 1.2923]], "atoms_A": [["Sc", 3.065, 3.499, 4.516], ["Al", 5.108, 1.56, 5.162], ["Al", 5.108, 4.145, 6.454], ["Al", 3.065, 2.207, 7.1]]}, "atoms_between_A": [["Al", 3.065, 9.96, 4.52], ["Sc", 3.065, 3.504, 4.525], ["Al", 1.022, 8.026, 5.173], ["Al", 1.022, 1.564, 5.17], ["Al", 3.065, 6.09, 5.817], ["Sc", 3.065, 12.552, 5.811], ["Al", 1.022, 4.158, 6.465], ["Al", 1.022, 10.609, 6.458], ["Al", 3.065, 2.215, 7.106], ["Sc", 3.065, 8.667, 7.128], ["Al", 1.022, 0.271, 7.744], ["Al", 1.021, 6.737, 7.754], ["Al", 3.065, 11.258, 8.386], ["Sc", 3.065, 4.807, 8.407], ["Al", 1.022, 9.311, 9.066], ["Al", 1.022, 2.86, 9.063], ["Sc", 3.065, 0.902, 9.677], ["Al", 3.065, 7.382, 9.752], ["Al", 1.022, 11.912, 10.34], ["Al", 1.022, 5.489, 10.351], ["Sc", 3.065, 9.985, 10.944], ["Al", 3.065, 3.452, 10.984], ["Al", 1.021, 1.511, 11.647], ["Al", 1.022, 8.111, 11.755], ["Al", 3.065, 12.489, 12.318], ["Sc", 3.065, 6.041, 12.364], ["Al", 1.022, 4.032, 12.631], ["Al", 1.022, 10.701, 12.924], ["Sc", 3.065, 2.247, 13.763], ["Al", 1.021, 0.157, 14.064], ["Sc", 3.065, 9.075, 14.102], ["Al", 1.022, 6.934, 14.152], ["Al", 1.021, 4.394, 15.126], ["Ni", 1.021, 10.962, 15.603], ["Al", 3.064, 12.615, 15.679], ["Al", 3.065, 6.425, 15.694], ["Al", 1.022, 8.49, 16.257], ["Sc", 1.022, 1.792, 16.394], ["Al", 3.065, 10.22, 16.887], ["Al", 3.065, 3.756, 16.894], ["Sc", 1.022, 5.751, 17.655], ["Al", 1.022, 12.162, 17.691], ["Al", 3.065, 7.709, 18.218], ["Al", 3.065, 1.165, 18.281], ["Al", 1.022, 3.14, 18.913], ["Sc", 1.022, 9.591, 18.951], ["Al", 3.065, 5.076, 19.561], ["Al", 3.065, 11.527, 19.58], ["Sc", 1.022, 0.551, 20.231], ["Al", 1.022, 7.026, 20.227], ["Al", 3.065, 2.487, 20.864], ["Al", 3.065, 8.95, 20.884], ["Sc", 1.022, 4.425, 21.506], ["Al", 1.022, 10.887, 21.535], ["Al", 3.065, 12.826, 22.174], ["Al", 3.065, 6.361, 22.157], ["Al", 1.022, 1.844, 22.815], ["Sc", 1.022, 8.3, 22.825], ["Al", 3.065, 3.778, 23.456], ["Al", 3.065, 10.242, 23.467], ["Al", 1.022, 5.708, 24.104], ["Sc", 1.022, 12.181, 24.116], ["Al", 3.065, 7.646, 24.756], ["Al", 3.065, 1.195, 24.753]], "upper_crystal": {"fills_the_heights_above_A": 25.085, "vectors_A": [[-4.0866, 0.0, 0.0], [0.0, -12.923, 0.0], [0.0, 3.8769, 1.2923]], "atoms_A": [["Sc", 1.022, 9.589, 18.946], ["Al", -1.022, 11.527, 19.592], ["Al", -1.022, 8.943, 20.885], ["Al", 1.022, 10.881, 21.531]]}}, "run_times": ["r²SCAN relaxation between two leads, in our DFT code (108 atoms): 12 s on one H200.", "r²SCAN relaxation of a bicrystal and its third vector, in our DFT code, 2 runs (88 to 176 atoms): 87 to 202 s each on 32 vCPUs (AMD EPYC 9755).", "r²SCAN relaxation of a bicrystal and its third vector, in our DFT code, 2 runs (88 to 176 atoms): 10 s each on one H100.", "r²SCAN relaxation between two leads, in our DFT code, 2 runs (108 to 216 atoms): 120 to 131 s each on 32 vCPUs (AMD EPYC, AMD EPYC 9755).", "r²SCAN transmission in our DFT code, 2 runs (156 to 312 atoms): 83 to 273 s each on one H100.", "PBEsol transmission in our DFT code, 2 runs (156 to 312 atoms): 62 to 157 s each on one H100.", "LAK transmission in our DFT code, 2 runs (156 to 312 atoms): 126 to 347 s each on one H100.", "r²SCAN transmission in our DFT code (156 atoms): 1,419 s on 32 vCPUs (AMD EPYC).", "PBEsol transmission in our DFT code (156 atoms): 1,433 s on 32 vCPUs (AMD EPYC).", "LAK transmission in our DFT code (156 atoms): 3,544 s on 32 vCPUs (AMD EPYC)."]}